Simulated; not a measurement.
{"formula": "K2TeCl4", "space_group": "I4/mmm", "property": "spin–orbit splittings at the band edges", "method": {"name": "r²SCAN with spin–orbit coupling", "program": "dft", "known_error": "In our tests on 11 semiconductors with no atom heavier than tellurium, r²SCAN's split-off energies were typically 5% under the measured ones (in Carrier and Wei, arXiv:cond-mat/0403409), while its gaps are usually too narrow, and its spin splittings have had only one test against measurement (Sakano et al., arXiv:1205.3005)."}, "notes": ["The bands, and so the gap, were made self-consistent with spin–orbit coupling, with no atom moved.", "The crystal has an inversion, which with time reversal keeps every level twofold, so no band's spins are split.", "Coordinates of k are in the reciprocal axes of the conventional cell.", "The remaining notes are on the crystal's structure and ground state.", "The gap of a halide in r²SCAN+rVV10 is typically 25 to 35% too narrow, by our tests."], "values": {"r²SCAN_gap_without_the_coupling_eV": 2.22, "r²SCAN_gap_with_the_coupling_eV": 2.24, "valence_top_at": "zone-boundary point k = (0, 0, 1)", "conduction_bottom_at": "near k = (0.56, 0, 0)", "valence_spin_splitting_meV": 0, "valence_spin_splitting_coefficient_α_eV_Å": 0, "conduction_spin_splitting_meV": 0, "conduction_spin_splitting_coefficient_α_eV_Å": 0}, "structure": {"cell": {"a": 7.247, "c": 7.954}, "sites": [["K", "4d", 0, 0.5, 0.25], ["Te", "2a", 0, 0, 0], ["Cl", "8h", 0.2542, 0.2542, 0]], "relaxed_in": "r²SCAN+rVV10", "starting_structure": "a calculated one from the Alexandria database"}, "ground_state": {"method": "r²SCAN+rVV10", "program": "dft", "energy_above_hull_meV_per_atom": 50, "magnetic_order": "none"}, "notes_on_the_results": {"notes": ["Without the coupling, neither edge is a threefold level that lies clear of the other bands, so no split-off energy is given."]}, "run_times": {"this_property": ["r²SCAN single point, 2 runs (7 atoms): 5 s (192 k-points) and 6 s (75 k-points) on 4 vCPUs (Intel Xeon).", "r²SCAN single point with band energies, 3 runs (7 atoms, 75 k-points): from 4 s (bands at 15 k-points) to 11 s (bands at 36 k-points) on 4 vCPUs (Intel Xeon 6975P-C), summing to 20 s.", "r²SCAN+SOC single point with band energies (7 atoms, 75 k-points, with a search for the band edges over many further k-points): 8 s on 16 vCPUs (Intel Xeon).", "Together these used 4.2 vCPU-minutes."]}}